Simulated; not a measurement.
{"material": "amorphous P₈Se₉₂", "nominal_atomic_percent": {"P": 8.0, "Se": 92.0}, "how_its_cells_were_made": "A learned potential (a NEP) cooled 6 melts of about 100 atoms (starting temperature 1200 K) at 0.7 K/ps, under 0.3 GPa, and another, PET-MAD, annealed them. VASP, in r²SCAN+rVV10 without spin, then relaxed each glass's atoms and volume at 0 K. The melts were cooled under a load, which was chosen to bring six trial glasses near their measured densities. So fast a quench leaves more disorder than a real glass has, and the composition may really crystallise or unmix.", "cell": "Number 4 of 6. One cell's values scatter about the glass's.", "atoms_in_the_cell": {"P": 8, "Se": 92}, "structure": {"method": "A learned potential's quench, last relaxed in r²SCAN+rVV10 by our DFT code.", "cubic_cell_side_angstrom": 14.509, "positions_angstrom": {"P": [[1.17, 13.52, 2.32], [0.24, 1.58, 0.38], [1.24, 5.38, 12.07], [13.2, 14.06, 7.07], [1.32, 10.4, 8.64], [6.23, 1.08, 2.94], [6.94, 1.84, 10.76], [7.92, 10.6, 0.39]], "Se": [[6.68, 8.77, 7.81], [5.61, 0.0, 4.81], [9.14, 5.07, 8.82], [7.27, 3.0, 3.47], [7.81, 9.17, 5.8], [12.06, 10.52, 5.37], [12.85, 7.32, 10.45], [2.24, 2.42, 4.68], [2.01, 8.11, 0.27], [3.21, 3.19, 14.16], [11.11, 0.25, 6.38], [3.26, 12.6, 2.65], [11.65, 9.17, 2.18], [0.15, 6.02, 2.88], [11.14, 13.73, 4.25], [7.55, 3.76, 11.88], [7.7, 8.71, 13.55], [7.63, 14.14, 6.05], [11.41, 12.16, 14.49], [6.16, 10.28, 4.55], [2.44, 11.77, 10.21], [14.23, 14.26, 4.98], [3.35, 5.25, 12.94], [6.78, 12.29, 7.31], [2.39, 10.24, 13.92], [3.2, 11.09, 5.95], [14.44, 8.11, 3.95], [5.86, 13.11, 9.31], [13.28, 13.23, 11.15], [10.09, 11.68, 4.61], [5.84, 10.95, 1.27], [9.25, 8.43, 9.84], [4.99, 7.07, 11.01], [0.08, 1.88, 12.61], [2.6, 10.62, 3.74], [13.99, 9.21, 11.23], [12.69, 0.49, 12.65], [4.08, 9.33, 10.66], [8.72, 6.87, 2.33], [5.64, 7.67, 14.02], [4.41, 1.08, 1.85], [6.27, 6.47, 7.8], [10.29, 5.43, 3.29], [7.92, 12.44, 13.52], [0.91, 3.97, 5.88], [4.81, 1.46, 11.52], [1.09, 11.78, 6.87], [14.47, 11.5, 1.92], [3.56, 13.43, 8.98], [8.83, 10.7, 10.28], [10.7, 7.48, 11.44], [11.73, 6.87, 6.33], [1.62, 14.27, 0.25], [9.05, 1.5, 3.93], [3.19, 7.78, 5.76], [4.79, 5.37, 2.23], [13.73, 11.71, 14.25], [5.78, 8.96, 2.58], [13.5, 1.52, 8.16], [11.24, 9.06, 7.01], [6.35, 2.79, 8.75], [13.69, 10.68, 9.37], [4.46, 10.27, 12.77], [9.87, 5.63, 5.6], [0.84, 0.86, 9.43], [10.71, 10.31, 13.26], [5.83, 6.1, 4.33], [13.72, 4.46, 4.34], [7.93, 0.01, 1.89], [7.48, 2.64, 13.94], [2.65, 2.13, 8.48], [10.32, 4.82, 14.25], [10.26, 11.98, 8.86], [11.55, 8.4, 0.04], [9.72, 2.59, 0.2], [3.81, 5.46, 5.3], [1.87, 0.38, 5.75], [1.41, 3.34, 1.15], [6.25, 13.7, 0.1], [4.1, 6.36, 8.94], [12.21, 4.45, 12.89], [3.42, 3.09, 10.47], [8.44, 3.03, 7.76], [6.23, 5.52, 0.44], [0.35, 7.08, 13.48], [1.46, 6.05, 10.0], [11.42, 4.62, 9.1], [9.39, 9.06, 2.93], [13.05, 1.39, 1.59], [11.1, 13.69, 10.13], [0.89, 7.77, 6.06], [11.6, 3.22, 10.98]]}}, "density": {"method": "The volume that VASP's r²SCAN+rVV10 gave after the learned potential's quench.", "known_error": "It was about 4% under the measured density in 32 chalcogenide glasses and films.", "g_per_cm3": 4.08}, "thermal_conductivity": {"method": "Calculated by the harmonic theory of Allen and Feldman, in r²SCAN+rVV10 without spin, by our plane-wave PAW DFT code. That relaxed the cell's atoms again at its volume, to 0.003 eV/Å, and found its force constants by perturbation theory, at 300 eV and Γ. They were interpolated to 4×4×4 wavevectors. The long-ranged forces of the Born charges are left out in this cell, where the filled and empty levels at that k-point, which may be a defect's, lie within 0.5 eV, and the levels there are smeared by 0.05 eV. A mode's diffusivity sums its couplings to the others by the heat flux, and we gave that sum's delta function a Gaussian's standard deviation of 0.35 meV, which is four spacings of the lower half of the modes. The modes have Bose–Einstein statistics, and the structure is frozen at every temperature. Anharmonicity, the long free paths of sound waves, any electrons' heat and a film's interfaces are left out.", "known_error": "It usually reads low, and it failed its check on changes. For about 35 chalcogenide glasses and films at room temperature, it gave a median of about 0.75 of the measured value, and 0.6 to 1.15 for eight in ten. Most bulk selenides read about 0.7, as did Ge₂Sb₂Te₅, the best-measured film, while one laboratory's films and two Te-rich glasses mostly read high. It followed the changes among bulk Ge–Ga–Se glasses, but among like tellurides it did worse than assuming none. Other temperatures are unchecked, and many such glasses soften or crystallise below 600 K.", "at_300_k_w_per_m_k": 0.131, "along_x_y_and_z_at_300_k_w_per_m_k": [0.127, 0.138, 0.128], "by_temperature_w_per_m_k": {"100 K": 0.122, "150 K": 0.127, "200 K": 0.129, "250 K": 0.13, "300 K": 0.131, "400 K": 0.132, "500 K": 0.132, "600 K": 0.132}}, "run_times": ["r²SCAN+rVV10 relaxation, perturbation theory and Allen–Feldman sums in our DFT code (100 atoms): 1,011 s on 16 vCPUs (AMD EPYC)."]}